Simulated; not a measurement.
{"formula": "BaSnS2", "space_group": "Pm", "property": "spin–orbit splittings at the band edges", "method": {"name": "r²SCAN with spin–orbit coupling", "program": "dft", "known_error": "In our tests on 11 semiconductors with no atom heavier than tellurium, r²SCAN's split-off energies were typically 5% under the measured ones (in Carrier and Wei, arXiv:cond-mat/0403409), while its gaps are usually too narrow, and its spin splittings have had only one test against measurement (Sakano et al., arXiv:1205.3005)."}, "notes": ["The bands, and so the gap, were made self-consistent with spin–orbit coupling, with no atom moved.", "Coordinates of k are in the reciprocal axes of the conventional cell."], "caution": "The crystal's structure or ground state is in some doubt; see the notes after the results.", "values": {"r²SCAN_gap_without_the_coupling_eV": 1.04, "r²SCAN_gap_with_the_coupling_eV": 0.99, "valence_top_at": "near k = (0.49, 0, −0.48)", "conduction_bottom_at": "near k = (0.47, 0, −0.35)", "valence_spin_splitting_meV": 13, "valence_spin_splitting_coefficient_α_eV_Å": 0.42, "conduction_spin_splitting_meV": 84}, "measured": ["Measured on BaSnS2 (monoclinic, P21/c): band gap 2.4 eV."], "structure": {"cell": {"a": 4.353, "b": 4.347, "c": 6.107, "beta": 105.54}, "sites": [["Ba", "1a", 0, 0, 0], ["Sn", "1b", 0.3706, 0.5, 0.4716], ["S", "1a", 0.7244, 0, 0.4508], ["S", "1b", 0.4631, 0.5, 0.8879]], "relaxed_in": "r²SCAN+rVV10", "starting_structure": "a calculated one from the Alexandria database"}, "ground_state": {"method": "r²SCAN+rVV10", "program": "dft", "energy_above_hull_meV_per_atom": 8, "magnetic_order": "none"}, "notes_on_the_results": {"notes": ["Without the coupling, neither edge is a threefold level that lies clear of the other bands, so no split-off energy is given.", "Spins at the valence edge: the band's two branches lie 13 meV apart. The edge lies 0.023 Å⁻¹ from the zone-boundary point k = (0.5, 0, −0.5), where time reversal makes them meet, and 3.6 meV higher than the band there. Near that point they part by 2αk, with a linear coefficient α of 0.42 eV Å along [1 0 0], 0.25 along [0 1 0], and next to nothing at right angles to both. The edge's offset is partly in a direction with less splitting, and parts the levels only as 0.015 Å⁻¹ would at the largest α. The spins circle round the point at right angles to k, in Rashba's pattern. Their component along any one axis makes up at most 75% of their squared length, with each direction of k weighted by its splitting squared. Rashba's pattern makes up 94% of the spins' squared length, with the same weights.", "Spins at the conduction edge: the band's two branches lie 84 meV apart. The edge lies 0.155 Å⁻¹ from the zone-boundary point k = (0.5, 0, −0.5), where time reversal makes them meet, and 80 meV lower than the band there. Near that point they part by 2αk, with α of 0.79 eV Å along [0 1 0], 0.50 roughly along [3 0 −2], and next to nothing at right angles to both. But the edge lies in a direction in which they part far less, so it has been moved by something else, and no linear coefficient describes it.", "The remaining notes are on the crystal's structure and ground state.", "The crystal lies 8 meV per atom above another structure of this formula, a measured one (COD 2106986) in space group P2_1/c.", "At its size, the gap in r²SCAN+rVV10 is typically 20 to 40% too narrow, by our tests, and can be under half the real one."]}, "run_times": {"this_property": ["r²SCAN single point, 2 runs (4 atoms): 7 s (90 k-points) and 14 s (336 k-points) on 4 vCPUs (AMD EPYC).", "r²SCAN single point with band energies, 4 runs (4 atoms, 90 k-points): from 5 s (bands at 10 k-points) to 14 s (bands at 166 k-points) on 4 vCPUs, summing to 37 s.", "r²SCAN+SOC single point with band energies (4 atoms, 90 k-points, with a search for the band edges over many further k-points): 13 s on 16 vCPUs (AMD EPYC).", "Together these used 7.3 vCPU-minutes."]}}